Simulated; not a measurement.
{"formula": "ZnIn2Te3Se", "space_group": "P1", "property": "effective masses", "method": {"name": "r²SCAN+rVV10 without spin–orbit coupling or phonons, as the bare bands' conductivity masses, averaged over each edge's carriers at 300 K", "program": "The DFT code and BoltzTraP2 26.3.1", "known_error": "In our tests against HSE06 with spin–orbit coupling, r²SCAN's mean masses were 8% off for the electrons of 12 semiconductors and 13% off for the holes of nine, which were mostly too light."}, "notes": ["A carrier's mass is the harmonic mean over directions.", "The distance to the next band is the least at one k-point, among the states within 0.1 eV of the edge.", "Spin–orbit coupling on its heavy atoms can change the masses markedly.", "The remaining notes are on the crystal's structure and ground state.", "The gap in r²SCAN+rVV10 is typically 20 to 30% too narrow, by our tests.", "With spin–orbit coupling a gap in r²SCAN+rVV10 is usually too narrow, so it needn't be nearer the real one than the gap without."], "structure": {"cell": {"a": 6.047, "b": 6.06, "c": 7.409, "alpha": 65.96, "beta": 65.98, "gamma": 89.43}, "sites": [["Zn", "1a", 0, 0, 0], ["In", "1a", 0.2355, 0.7572, 0.4841], ["In", "1a", 0.4818, 0.5195, 0.9975], ["Te", "1a", 0.393, 0.3567, 0.7263], ["Te", "1a", 0.6425, 0.1416, 0.2621], ["Te", "1a", 0.8585, 0.9348, 0.7283], ["Se", "1a", 0.0877, 0.6283, 0.247]], "relaxed_in": "r²SCAN+rVV10", "starting_structure": "a calculated one from the Open Quantum Materials Database"}, "values": {"electron_mass_mₑ": 0.16, "electron_masses_by_direction_mₑ": {"at 7° from [1−10]": 0.14, "at 10° from [111]": 0.15, "at 4° from [11−1]": 0.22}, "electron_density_of_states_mass_mₑ": 0.17, "effective_density_of_conduction_states_at_300_K_per_cm3": 1.7e+18, "conduction_bottom_at": "Γ", "distance_to_the_next_conduction_band_eV": 0.57, "hole_mass_mₑ": 0.5, "hole_masses_by_direction_mₑ": {"at 17° from [1−10]": 0.26, "at 17° from c": 0.58, "at 27° from [110]": 1.8}, "hole_density_of_states_mass_mₑ": 1.0, "effective_density_of_valence_states_at_300_K_per_cm3": 2.7e+19, "valence_top_at": "Γ", "distance_to_the_next_valence_band_eV": 0.01}, "ground_state": {"method": "r²SCAN+rVV10", "program": "dft", "energy_above_hull_meV_per_atom": 9, "magnetic_order": "none"}, "run_times": {"this_property": ["r²SCAN+rVV10 single point with band energies, 5 runs (7 atoms, 48 k-points): from 17 s (bands at 291 k-points) to 31 s (bands at 320 k-points) on 16 vCPUs, summing to 1.8 min.", "BoltzTraP2, band interpolation and Boltzmann transport (7 atoms, 4 bands, 668 irreducible k-points): 8 s on 4 vCPUs (AMD EPYC).", "Together these used 29 vCPU-minutes."]}}